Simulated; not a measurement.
{"formula": "TlBa2Cu2AmO7", "space_group": "Pmm2", "property": "relaxed structure and formation energy", "method": {"name": "r²SCAN", "program": "dft", "known_error": "On compounds of Pa to Cm in our tests, with or without rVV10, it missed over 50 measured formation enthalpies by 0.07 to 0.08 eV per atom and 147 volumes by 2.2% on average."}, "notes": ["DFT took every step of the relaxation. No distortion of lower symmetry was looked for, except any that an order of spins or orbitals brings, so the crystal may be unstable against one.", "The values with spin–orbit coupling rest on a further run, with no atom moved and the spins started along c. All the others leave it out. With Pa to Cm we haven't tested the coupling's effect on the formation energy against measurement, and it can differ much between functionals and between programs.", "The hull is built from a list of measured and predicted phases of these elements, in the same method. Most of those were relaxed by a learned potential and then loosely by DFT, which in a few left the potential's cell as it was.", "In our tests the cohesive energies of 22 transition metals missed by 0.4 eV per atom on average, and a compound carries its elements' errors in proportion.", "In our tests the cohesive energies of Th to Cm missed by up to 1 eV per atom.", "Without spin–orbit coupling, which lowers free atoms of Tl, Pb, Bi and Po, the cohesive energy is too high.", "The density takes Am's mass number as 243.", "The states at the Fermi level are averaged over about 0.1 eV.", "A label such as O1 counts that element's sites, in the structure's order.", "Our list of phases has no other structure of this formula, so none was compared.", "Nearly all the compounds of Am from which the hull is built are copies of like elements' compounds, so a missing competing phase is likelier than usual.", "r²SCAN binds monovalent Cu in oxides too weakly against divalent Cu and the metal, by about 0.1 eV for each Cu atom in our test against measurement. So it makes Cu₂O unstable against CuO and Cu, though the real one is stable.", "A partly filled 5f shell has several states in r²SCAN, and a calculation can end in one that is up to 0.1 eV per atom above the lowest, with another gap and another ranking of the magnetic orders. In our tests against measurement, r²SCAN bound trivalent americium too weakly, by about 0.8 eV for each Am atom, and tetravalent by 0.4. So it can make americium divalent where it really isn't.", "The moments on americium are the spins alone, without the orbital moment. In trivalent americium, the usual kind, the orbital moment cancels the spin, so americium may really have no moment.", "Americium has no stable isotope, so this crystal is radioactive.", "r²SCAN puts the filled 5f levels of americium too high and the empty ones too low, which can close a gap.", "Without a U, r²SCAN can turn an insulating oxide or halide with moments into a metal.", "r²SCAN can give a metal moments that are too large, or that the real one lacks, and can choose the wrong order."], "values": {"formation_energy_eV_per_atom": -1.971, "energy_above_hull_meV_per_atom": 31, "cohesive_energy_eV_per_atom": 4.75, "band_gap_eV": 0.0, "states_at_fermi_level_per_eV_per_atom": 0.19, "unenhanced_sommerfeld_coefficient_mJ_per_K2_per_mol_of_atoms": 0.45, "density_g_per_cm3": 8.37, "volume_Å3_per_atom": 14.66, "magnetic_order": "antiferromagnetic", "kind_of_order_is_decided_in_this_method": true, "net_moment_μB_per_formula_unit": 0.0, "formation_energy_with_spin_orbit_eV_per_atom": -1.981, "band_gap_with_spin_orbit_eV": 0.0, "states_at_fermi_level_with_spin_orbit_per_eV_per_atom": 0.29, "dimensions_of_bonding": 3, "is_polar": true, "nearest_neighbours_Å": {"Cu–O": 1.95, "Tl–O": 2.11, "Am–O": 2.44, "Ba–O": 2.63}, "neighbours": {"Tl": "4 O (2 at 2.11 and 2 at 2.34 Å) [TlO₄, with angles of 94, 112 and 164°]", "Ba": "9 O at 2.63 to 2.96 Å", "Cu": "5 O (2 at 1.95, 2 at 1.96 and 1 at 2.58 Å)", "Am": "8 O (6 at 2.44 and 2 at 2.45 Å) [AmO₈ cube]", "O1": "2 Tl at 2.34 Å (112° apart) and 2 Ba at 2.63 Å", "O2": "1 Tl at 2.11 Å, 1 Cu at 2.58 Å and 4 Ba (2 at 2.76 and 2 at 2.84 Å)", "O3 and O4": "2 Cu at 1.95 to 1.96 Å (171° apart), 2 Am at 2.44 to 2.45 Å and 2 Ba at 2.95 to 2.96 Å"}, "shortest_distances_of_other_pairs_Å": {"Cu–Am": 3.2, "Cu–Cu": 3.25, "Ba–Cu": 3.44, "Tl–Ba": 3.67, "Ba–Am": 3.7, "Tl–Tl": 3.88, "Ba–Ba": 3.88, "Am–Am": 3.88}, "lowest_mixture_of_other_formulas": [{"formula": "Ba2Cu3O6", "space_group": "P2/m", "share_of_atoms": 0.423, "formation_energy_eV_per_atom": -1.609, "structure_is_from": "Alexandria"}, {"formula": "BaAmO3", "space_group": "R-3c", "share_of_atoms": 0.385, "formation_energy_eV_per_atom": -3.08, "structure_is_by_analogy": true}, {"formula": "Tl2O", "space_group": "R-3m", "share_of_atoms": 0.115, "formation_energy_eV_per_atom": -0.664, "structure_is_from": "the Materials Project"}, {"formula": "CuO", "space_group": "C2/c", "share_of_atoms": 0.077, "formation_energy_eV_per_atom": -0.771, "structure_is_from": "the Materials Project"}], "energy_above_that_mixture_meV_per_atom": 31}, "structure": {"cell": {"a": 3.881, "b": 12.58, "c": 3.904}, "sites": [["Tl", "1a", 0, 0, 0], ["Ba", "2h", 0.5, 0.2061, 0.4415], ["Cu", "2g", 0, 0.3706, 0.9417], ["Am", "1d", 0.5, 0.5, 0.4422], ["O", "1c", 0.5, 0, 0.3338], ["O", "2g", 0, 0.1659, 0.9255], ["O", "2g", 0, 0.3825, 0.4417], ["O", "2h", 0.5, 0.383, 0.9429]], "relaxed_in": "r²SCAN", "before_relaxation": {"source": "a guess, made by putting other elements into another crystal's structure, with its cell estimated from like compounds, by learned potentials and a fit to DFT's volumes", "space_group": "Pmm2", "cell": {"a": 3.869, "b": 12.694, "c": 3.888}, "sites": [["Tl", "1a", 0, 0, 0], ["Ba", "2h", 0.5, 0.2051, 0.4355], ["Cu", "2g", 0, 0.3641, 0.9317], ["Am", "1d", 0.5, 0.5, 0.4317], ["O", "1c", 0.5, 0, 0.32], ["O", "2g", 0, 0.1665, 0.9238], ["O", "2g", 0, 0.3802, 0.4316], ["O", "2h", 0.5, 0.3808, 0.933]]}}, "notes_on_the_results": {"notes": ["Through its 4 O, Tl shares edges with 4 Ba, and corners with 2 Tl (Tl–O–Tl 112°), 4 Ba and 2 Cu. Through its 9 O, Ba shares faces with 4 Ba, 4 Cu and 1 Am, edges with 2 Tl, and corners with 2 Tl, 5 Ba and 4 Am. Through its 5 O, Cu shares faces with 4 Ba, edges with 4 Am, and corners with 1 Tl and 4 Cu (Cu–O–Cu 171°). Through its 8 O, Am shares faces with 2 Ba, edges with 8 Cu and 4 Am, and corners with 8 Ba.", "The formation energy is relative to hcp Tl, bcc Ba, fcc Cu, distorted double hcp Am (antiferromagnetic in r²SCAN, unlike the real metal) and O₂ molecules.", "The relaxed crystal is itself among the listed phases, one built by analogy with a form of TlBa₂NdCu₂O₇."]}, "run_times": {"relaxation_and_ground_state": ["r²SCAN single point, 3 runs (13 atoms, spin-polarised): from 89 s (50 k-points) to 3.7 min (144 k-points, light settings) on 4 vCPUs (Intel Xeon), summing to 8.8 min.", "r²SCAN single point, 17 runs (spin-polarised): from 45 s (26 atoms, 72 k-points, light settings) to 11 min (26 atoms, 243 k-points) on 16 vCPUs (Intel Xeon), summing to 29 min.", "r²SCAN relaxation, 2 runs (spin-polarised): 5.4 min (13 atoms, 196 k-points, 9 steps) and 22 min (26 atoms, 100 k-points, 7 steps) on 16 vCPUs (Intel Xeon).", "r²SCAN single point with band energies (26 atoms, 243 k-points, bands at 184 k-points, spin-polarised): 16 min on 16 vCPUs (Intel Xeon).", "r²SCAN single point with density of states (26 atoms, 64 k-points, 512-point k-mesh for the density of states, spin-polarised): 6.3 min on 16 vCPUs (Intel Xeon).", "r²SCAN+SOC single point with density of states (26 atoms, 64 k-points, 512-point k-mesh for the density of states): 39 min on 16 vCPUs (Intel Xeon).", "Together these used 32 vCPU-hours."]}}